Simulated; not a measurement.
{"formula": "LaPtCu2Ga2", "space_group": "Cmmm", "property": "electric field gradients and quadrupole couplings", "method": {"name": "r²SCAN", "program": "dft", "known_error": "These runs use's own PAW data, which differ from the ground state's."}, "notes": ["The gradients are for atoms at rest. Vzz is the tensor's principal value of largest size. A coupling is the size of eQVzz/h, for the isotope's tabulated quadrupole moment Q (Stone, IAEA, INDC(NDS)-0833, 2021).", "Spin–orbit coupling is left out, which can move the gradients at and beside Pt. In our tests it moved some heavy elements' by next to nothing, and Bi's in Bi₂Se₃ by over half.", "We haven't compared a gradient at Pt with measurement, so the known error doesn't cover it."], "caution": "Some of these results are doubtful; see the notes after them.", "values": {"sites": {"La": {"Vzz_1e21_V_per_m2": 2.83, "asymmetry": 0.99, "isotope": "139La", "quadrupole_coupling_size_MHz": 14.1, "highest_NQR_line_MHz": 2.7}, "Pt": {"Vzz_1e21_V_per_m2": 4.59, "asymmetry": 0.8, "Vzz_axis": "along a"}, "Cu": {"Vzz_1e21_V_per_m2": -1.4, "asymmetry": 0.25, "isotope": "63Cu", "quadrupole_coupling_size_MHz": 7.44, "highest_NQR_line_MHz": 3.76}, "Ga": {"Vzz_1e21_V_per_m2": -6.2, "asymmetry": 0.45, "isotope": "69Ga", "quadrupole_coupling_size_MHz": 25.6, "highest_NQR_line_MHz": 13.2}}}, "structure": {"cell": {"a": 5.366, "b": 9.769, "c": 3.949}, "sites": [["La", "2a", 0, 0, 0], ["Pt", "2c", 0.5, 0, 0.5], ["Cu", "4f", 0.25, 0.25, 0.5], ["Ga", "4i", 0, 0.3237, 0]], "relaxed_in": "r²SCAN", "starting_structure": "a calculated one from the Open Quantum Materials Database"}, "ground_state": {"method": "r²SCAN", "program": "dft", "energy_above_hull_meV_per_atom": 108, "magnetic_order": "none"}, "notes_on_the_results": {"notes": ["At Pt, a coarser mesh of k-points changes the gradient by 7%.", "By Löwdin's projections in the DFT code, Pt's d orbitals hold 9.01 electrons, and dxy + dx²−y² − (dxz + dyz)/2 − dz² is −0.09, with z along the axis of Vzz. These counts move charge from anions to cations, so they compare only between sites with like neighbours, and to about 0.03 electron. A positive imbalance makes Vzz more positive, but uneven p orbitals, which aren't counted, often outweigh it.", "The gradient at Pt is what is left of large parts that cancel.", "At La, Cu and Ga, a coarser mesh of k-points may change the gradient by up to a quarter, or by 0.04 × 10²¹ V/m² where it is small.", "Where the asymmetry is near 1, Vzz's sign and axis say little."]}, "run_times": {"this_property": ["r²SCAN single point with electric field gradients (6 atoms, 3,780 k-points): 53 s on 4 vCPUs (Intel Xeon).", "r²SCAN single point with electric field gradients on a coarser k-mesh as a check (6 atoms, 1,920 k-points): 29 s on 4 vCPUs (Intel Xeon).", "r²SCAN single point (6 atoms, 840 k-points): 39 s on 4 vCPUs (Intel Xeon).", "Together these used 8.1 vCPU-minutes."]}}